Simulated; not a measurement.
{"what": "Modifying a surface, as before an etch: added HF, on bare hexagonal La₂O₃(0001)", "coverage": "14 HF molecules in the cell, which is 11.6 per nm², or 14/9 for each (1×1) cell of the unreconstructed face", "series": "The coverage changes, through 1, 2, 4, 7, 9 and 14 in the cell.", "method": "Plane-wave PAW DFT in our DFT code, with a smooth cutoff centred on 570 eV, a Γ-centred 2×2 mesh, a dipole correction, and Gaussian smearing of 0.02 eV, extrapolated to zero. Slabs and gases were relaxed in r²SCAN+rVV10. RPBE, rev-vdW-DF2 and HSE06 are single points on the r²SCAN+rVV10 structures and lattice, and of those only rev-vdW-DF2 has dispersion. The cell keeps the untreated lattice, so a modified layer can be strained. Energies have no zero-point, thermal or spin–orbit terms, and none is a barrier. Each slab's energy had a search for lower electronic states, spin-polarised ones included (a lighter one in HSE06). Each gas is the lowest of a few shapes, in each functional's own lowest spin, which needn't be the measured ground state.", "starting_surface": "La₃₆O₅₄, over 120.3 Å². The slab was cut from the bulk crystal, with 2 layers of five planes, of which the lowest is held. Its back is bare and relaxed.", "search": "Basin hopping with short anneals, on the learned potentials PET-MAD-XS and PET-MAD-S (1.6), which have no spin, tried 9,198 structures, with the added atoms on the surface, in its bonds and beneath it. From the lowest, 400 more were tried on another learned potential. The lowest structures with other added elements were also tried here, first on a learned potential. The surface's own atoms could move, but none was added or lost. A structure didn't count if a molecule had come off (but for a hydride that hydrogen bonds hold), if two like added atoms had bonded, if one lay among the held atoms, or if it stood over 6 Å above the starting top. DFT calculated 20 of them and relaxed 15, with PET-MAD-S choosing the optimiser's steps. The lowest in this cell needn't be the real surface's form, nor one that it can reach.", "known_errors": "This surface's values haven't been checked against measurements. On elemental metals, r²SCAN+rVV10 overbound 14 measured adatoms by a mean 12% of their bonds (0.41 eV), and RPBE erred by 5%. Against nine measured enthalpies of reactions among main-group gases, the bare electronic energies were off by a mean 2% (0.16 eV) in r²SCAN+rVV10, 8% in RPBE, 5% in rev-vdW-DF2 and 2% in HSE06. Against four of tungsten's fluorides, which also lack spin–orbit coupling, r²SCAN+rVV10 overbound by a mean 7% (0.9 eV). Removal energies haven't been checked against measurements, and aren't etch rates. They can jump by several eV between coverages, with how well the hole heals. Of about 1,600 whose remaining atoms another calculation also reached, a fifth were over 10% lower with the rest in its lowest known form. RPBE's removal energies can be far below the others'. In one test each on Si, TiN and HfO₂, relaxing the slabs in RPBE at its own volume raised them by 1, 5 and 19% (up to 0.65 eV), which closed under a fifth of that difference. A second search, twice as hard and from another seed, ended over 0.05 eV a cell above or below the first in 3 of 78 plain overlayers, and in 33 of 76 rebuilt layers. Those 33 differed by a median 3% of the mean reaction energy (0.04 eV), and four by over 10%. On the same structures and one k-point, VASP differed from our DFT code by a mean 0.7% in both 173 reaction energies (0.01 eV) and 100 removal energies (0.03 eV). Lower structures can still have been missed. A rebuilt layer's shift of levels depends on the structure that its search ended in, which all the methods share. In 76 such layers a second search moved it by a mean 22% (0.24 eV) in r²SCAN+rVV10, and by up to 2 eV, with a change of sign. It moved 78 plain overlayers' shifts by a mean 4%, and seven of those by 0.05 to 0.5 eV.", "lowest_structure_in_r²SCAN+rVV10": "Back bonds broken in the cell: 35. Added atoms that lie beneath a neighbour, other than H on N, O or a halogen: 10. Atoms other than H, N, O, S and halogens that lie over 1.2 Å from the starting places that they best match: 9 La (up to 3.3 Å; 1 lifted by over 1.5 Å, and at most 2.5). With so many moved, another matching of the atoms could give far fewer broken and new bonds. Still whole: 0 of the 14 HF. New bonds among the surface's own atoms: 10 La–O. Formed, and still on the surface: 2 H₂O (2 bonded to an atom of the surface).", "reaction_energies_eV (negative is downhill)": [{"reaction": "HF(g) → HF(surface, split or whole)", "mean_from_the_starting_surface": {"r²SCAN+rVV10": -2.26, "RPBE": -1.71, "rev-vdW-DF2": -2.04, "HSE06": -2.09}, "methods_on_its_sign": "they agree", "mean_from_9_to_14_in_the_cell": {"r²SCAN+rVV10": -1.55, "RPBE": -1.13, "rev-vdW-DF2": -1.41, "HSE06": -1.38}}], "taking_off_an_atom": {"about": "The energy to take one atom of the surface into the gas, alone or with ligands from within 5 Å. PET-MAD-S ranked up to 12 unlike atoms that have enough within that reach, mostly with only their own and the nearest others, and DFT relaxed what the easiest of those left behind. That had no further search, so each value is an upper bound on its reaction's energy in this cell. A lone atom was taken from a modified site. Bonds and moves are net changes, since a like atom can drop into the hole. Only these products were tried.", "from_this_surface": [{"leaves_as": "LaF₃(g)", "its_unpaired_electrons_in_r²SCAN+rVV10": 0, "energy_eV": {"r²SCAN+rVV10": 4.34, "RPBE": 2.16, "rev-vdW-DF2": 3.75, "HSE06": 3.31}, "methods_on_the_sign": "they agree", "bonds_cut": {"La–O": 3, "La–F": 2}, "net_bonds_gained_by_the_rest": {"La–O": 1}, "its_ligands": "It had 3 of its 3 ligands already.", "atoms_tried": 9, "largest_move_of_the_rest_Å": 2.6}, {"leaves_as": "H₂O(g)", "its_unpaired_electrons_in_r²SCAN+rVV10": 0, "energy_eV": {"r²SCAN+rVV10": 1.06, "RPBE": 0.5, "rev-vdW-DF2": 0.92, "HSE06": 0.8}, "methods_on_the_sign": "they agree", "bonds_cut": {"La–O": 1}, "its_ligands": "It had 2 of its 2 ligands already.", "atoms_tried": 9, "largest_move_of_the_rest_Å": 0.37}]}, "the_modified_layer": {"about": "All in r²SCAN+rVV10, as means over each group. For the surface's own atoms, two numbers are the values before and after the modification. Bonds are judged by distance. A back bond joins two of the starting surface's atoms, other than H and terminal groups, and counts as broken once it's 25% longer or another atom has gone into it. ICOHP (more negative for a stronger covalent bond, and not a bond energy) and the bond order ICOBI come from our DFT code's own, still provisional projection, and compare only between bonds of the same elements. Bader's charges are left out where their basins are in doubt. Löwdin's depend on the projection, and show only trends. An H on an anion can lie near enough to La to count as bonded to it, here and in the removals, which is only a contact.", "added_atoms": [{"atoms": "8 F, bonded to 4 La, with at least one of those over 0.6 Å above it", "height_over_those_Å": 0.21, "Bader_charge_e": -0.83, "Löwdin_charge_e": -0.41, "F–La": {"length_Å": 2.506, "range_Å": [2.43, 2.63], "ICOHP_eV": -2.28, "ICOBI": 0.24}}, {"atoms": "3 F, bonded to 1 La", "height_over_those_Å": 1.45, "Bader_charge_e": -0.81, "Löwdin_charge_e": -0.54, "F–La": {"length_Å": 2.336, "range_Å": [2.27, 2.44], "ICOHP_eV": -4.1, "ICOBI": 0.49}}, {"atoms": "1 F, bonded to 2 La, with at least one of those over 0.6 Å above it", "height_over_those_Å": -0.36, "Bader_charge_e": -0.83, "Löwdin_charge_e": -0.51, "F–La": {"length_Å": 2.563, "range_Å": [2.41, 2.71], "ICOHP_eV": -2.41, "ICOBI": 0.28}}, {"atoms": "1 F, bonded to 3 La", "height_over_those_Å": 1.22, "Bader_charge_e": -0.83, "Löwdin_charge_e": -0.49, "F–La": {"length_Å": 2.567, "range_Å": [2.53, 2.59], "ICOHP_eV": -2.13, "ICOBI": 0.23}}, {"atoms": "1 F, bonded to 3 La, with at least one of those over 0.6 Å above it", "height_over_those_Å": 0.55, "Bader_charge_e": -0.82, "Löwdin_charge_e": -0.46, "F–La": {"length_Å": 2.489, "range_Å": [2.39, 2.64], "ICOHP_eV": -2.68, "ICOBI": 0.3}}, {"atoms": "14 H, bonded to 1 O", "height_over_those_Å": 0.49, "Bader_charge_e": 0.59, "Löwdin_charge_e": 0.39, "H–O": {"length_Å": 0.971, "ICOHP_eV": -9.39, "ICOBI": 0.78}}], "lowest_and_highest_added_atom_over_the_starting_top_Å": [-2.54, 4.25], "mean_distance_to_the_nearest_like_added_atom_Å": {"H": 2.45, "F": 3.45}, "the_surface's_atoms": [{"atoms": "5 La, bonded to 1 F of the added atoms", "rise_Å": 0.57, "Bader_charge_e": [2.09, 2.2], "change_of_Löwdin_charge_e": 0.06, "back_bonds_an_atom": {"before": 6.0, "kept": 4.4, "broken": 1.6, "new": {"O": 1.6}}, "kept_back_bonds": {"to": "O", "length_Å": [2.535, 2.481], "ICOHP_eV": [-3.24, -3.28], "ICOBI": [0.497, 0.454]}}, {"atoms": "2 La, bonded to 2 F of the added atoms", "rise_Å": 0.61, "Bader_charge_e": [2.09, 2.22], "change_of_Löwdin_charge_e": 0.1, "back_bonds_an_atom": {"before": 6.0, "kept": 4.5, "broken": 1.5, "new": {"O": 0.5}}, "kept_back_bonds": {"to": "O", "length_Å": [2.555, 2.455], "ICOHP_eV": [-3.1, -3.47], "ICOBI": [0.477, 0.485]}}, {"atoms": "10 La, bonded to 3 F of the added atoms", "rise_Å": 0.07, "Bader_charge_e": [2.08, 2.18], "change_of_Löwdin_charge_e": 0.09, "back_bonds_an_atom": {"before": 6.9, "kept": 4.8, "broken": 2.1, "new": {"O": 0.1}}, "kept_back_bonds": {"to": "O", "length_Å": [2.449, 2.456], "ICOHP_eV": [-3.49, -3.43], "ICOBI": [0.491, 0.472]}}, {"atoms": "1 lifted La, bonded to 4 F of the added atoms", "rise_Å": 2.51, "Bader_charge_e": [2.09, 2.31], "change_of_Löwdin_charge_e": 0.26, "back_bonds_an_atom": {"before": 6.0, "kept": 3.0, "broken": 3.0}, "kept_back_bonds": {"to": "O", "length_Å": [2.471, 2.579], "ICOHP_eV": [-3.69, -2.56], "ICOBI": [0.558, 0.344]}}, {"atoms": "10 O, bonded to 1 H of the added atoms", "rise_Å": 1.06, "Bader_charge_e": [-1.39, -1.33], "change_of_Löwdin_charge_e": -0.04, "back_bonds_an_atom": {"before": 3.6, "kept": 2.4, "broken": 1.2, "new": {"La": 0.6}}, "kept_back_bonds": {"to": "La", "length_Å": [2.44, 2.547], "ICOHP_eV": [-3.91, -2.73], "ICOBI": [0.588, 0.364]}}, {"atoms": "2 lifted O, bonded to 2 H of the added atoms", "rise_Å": 4.03, "Bader_charge_e": [-1.4, -1.26], "change_of_Löwdin_charge_e": 0.01, "back_bonds_an_atom": {"before": 4.5, "kept": 1.0, "broken": 3.5}, "kept_back_bonds": {"to": "La", "length_Å": [2.533, 2.641], "ICOHP_eV": [-3.25, -2.3], "ICOBI": [0.498, 0.286]}}], "broken_back_bonds_in_the_cell": 35}, "levels_eV": {"about": "The edges are the highest filled and lowest empty levels on the mesh, from the vacuum over the top face. The whole slab's are often states of its untreated back, so the upper half's take only levels with a third or more of their weight above about the starting slab's middle, and can jump by 1 eV or more as a level crosses that share. They are a thin slab's, which may be surface states, and aren't the bulk's ionisation energy or electron affinity.", "edges": {"r²SCAN+rVV10": {"before": {"whole_slab": [-5.77, -1.34], "upper_half": [-5.77, -1.35]}, "after": {"whole_slab": [-5.44, -1.14], "upper_half": [-5.98, -1.14]}}, "HSE06": {"before": {"whole_slab": [-6.39, -1.05], "upper_half": [-6.39, -1.05]}, "after": {"whole_slab": [-6.08, -1.06], "upper_half": [-6.11, -1.06]}}}, "rise_of_the_vacuum_level_over_the_held_atoms'_potential": {"r²SCAN+rVV10": -0.38, "RPBE": -0.26, "rev-vdW-DF2": -0.4, "HSE06": -0.37}}, "other_structures": {"others_that_r²SCAN+rVV10_relaxed_to_within_0.01_to_0.2_eV_a_cell": 3}, "structure": {"about": "Relaxed in r²SCAN+rVV10, in Cartesian Å, and without its 45 deepest atoms.", "cell": [[11.786, 0.0, 0.0], [-5.893, 10.207, 0.0], [0.0, 0.0, 30.0]], "added": ["H 4.33 3.04 16.52", "F 5.96 4.93 15.58", "H 3.39 3.11 15.29", "H 4.56 5.75 15.19", "H 3.11 5.35 14.85", "F 7.80 1.55 14.76", "F 2.23 3.89 14.65", "H 8.40 5.09 14.63", "H -1.92 7.96 14.45", "H 2.13 7.80 14.44", "H 5.88 7.79 14.40", "H 2.07 1.23 14.37", "H 0.36 4.46 14.31", "H 9.43 1.31 14.18", "F 5.59 0.96 13.46", "F 4.49 4.11 12.87", "H 4.51 2.73 11.55", "H 5.66 4.83 11.53", "H 6.93 2.84 11.27", "F 7.86 0.17 9.92", "F 5.94 3.36 9.87", "F 9.71 3.33 9.85", "F 3.92 6.80 9.80", "F 5.86 10.20 9.80", "F 0.04 6.79 9.77", "F 1.97 3.43 9.77", "F 7.85 6.79 9.74", "F -1.97 10.17 9.73"], "others": ["O 4.19 2.63 15.67", "O 3.72 6.12 14.84", "La 6.29 3.17 14.17", "O 8.20 4.71 13.76", "O 1.88 8.00 13.53", "O -1.97 7.90 13.49", "O -0.11 4.60 13.47", "O 5.96 7.93 13.45", "O 1.99 1.05 13.43", "O 9.93 1.18 13.36", "La 1.91 10.19 12.39", "La 3.89 6.85 12.30", "La 1.94 3.40 12.28", "La -1.88 3.47 12.27", "La 11.77 0.00 12.23", "La 0.03 6.80 12.21", "La -3.86 6.81 12.20", "La -2.01 10.09 12.17", "O 7.53 2.52 11.96", "O 2.01 5.66 11.57", "O 3.85 9.06 11.55", "O 0.03 9.06 11.47", "O 0.03 2.31 11.46", "O -3.94 9.01 11.41", "O -1.93 5.69 11.40", "O 5.94 5.74 11.35", "O 3.82 2.12 11.27", "La 3.91 9.08 8.74", "La 0.00 2.27 8.73", "La 0.01 9.07 8.73", "La -1.96 5.67 8.72", "La 1.97 5.67 8.70", "La -3.94 9.06 8.70", "La 5.89 5.66 8.68", "La 3.93 2.26 8.68", "La 7.84 2.27 8.60", "O 1.97 7.96 8.05", "O -0.01 4.53 8.05", "O -1.95 7.93 8.05", "O 1.95 1.13 8.04", "O 5.86 7.94 8.04", "O 3.94 4.53 8.02", "O 9.81 1.13 8.02", "O 5.89 1.12 8.01", "O 7.86 4.54 8.01"]}, "run_times": ["r²SCAN+rVV10 relaxation of the starting surface in our DFT code, with other functionals' single points (90 atoms): 2,592 s on 16 vCPUs (Intel Xeon).", "r²SCAN+rVV10 relaxations of a gas in our DFT code, with other functionals' single points, 3 runs (2 to 4 atoms): 230 to 1,851 s each on 8 vCPUs (AMD EPYC, Intel Xeon).", "relaxations with the treatment undone, on the learned potential PET-MAD-S (1.6): 26 s on 16 vCPUs (AMD EPYC).", "HSE06 single points in our DFT code, from r²SCAN+rVV10's states, 2 runs (90 to 118 atoms): 48 to 108 s each on one H100.", "basin hopping on the learned potentials PET-MAD-XS and PET-MAD-S (1.6), 2 runs (118 atoms): 2,971 to 3,173 s each on 16 vCPUs (AMD EPYC).", "random changes to structures, with no calculation, 2 runs: 7 s each on 4 vCPUs (Intel Xeon).", "relaxations with a learned potential, and not DFT, 7 runs (118 atoms): 2 to 20 s each on one shared H100.", "r²SCAN+rVV10 relaxations of a coverage's candidates in our DFT code, with other functionals' single points (118 atoms): 11,030 s on 16 vCPUs (Intel Xeon).", "r²SCAN+rVV10 relaxations of the surfaces that products leave behind, in our DFT code, with other functionals' single points (115 atoms): 3,329 s on 16 vCPUs (Intel Xeon)."]}